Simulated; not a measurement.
{"formula": "Ag6TeS2", "space_group": "C2/m", "property": "optical response and colour of a metal", "method": {"name": "r²SCAN+rVV10", "program": "dft", "known_error": "In our tests on 21 metals, its reflectance near 633 nm missed the measured one by 4 percentage points in the median, but by 19 to 28 in copper, TiN and AuAl₂, and in an earlier test by 38 in VN."}, "notes": ["The spectrum is that of independent particles, without local fields or spin–orbit coupling. The free electrons' damping isn't calculated, but taken as 0.1 eV. The transitions between bands are smeared by 0.1 eV, and their lifetimes, which would smooth peaks and dips, are left out.", "A reflectance is a flat surface's at normal incidence, and the colour is that of its mirror reflection in daylight. They and ε are means over polarisations. The film is free-standing and has that mean ε, and the sunlight is AM1.5G. The sphere is far smaller than the wavelength, and a value for a range is a mean over photon energy. The dip is the lowest clear local minimum from 390 to 750 nm, and its place is only rough.", "r²SCAN+rVV10 puts the filled d bands of Ag too high, so any transitions from them begin too low, in a true metal by some tenths of an eV.", "The remaining notes are on the crystal's structure and ground state.", "r²SCAN+rVV10 puts Cu's and Ag's filled d levels too high, so such a compound's gap is typically 0.6 to 1.1 eV too narrow, and can close."], "caution": "Some of these results are doubtful; see the notes after them.", "values": {"unscreened_plasma_energy_of_free_electrons_eV": null, "polarisation_of_plasmon_and_onset": "none, as they are those of the mean ε", "lowest_plasmon_eV": null, "interband_onset_eV": 0.42, "reflectance_percent": {"450 nm": 30, "550 nm": 33, "633 nm": 36, "650 nm": 37}, "permittivity_at_633_nm": {"ε1": 8.4, "ε2": 8.4}, "dip_in_reflectance": {"wavelength_nm": 440, "reflectance_percent": 29}, "interband_ε2": {"0.5 eV": 1.2, "0.75 eV": 0.88, "1 eV": 0.71, "1.25 eV": 4.6, "1.5 eV": 7.7, "2 eV": 8.2, "3 eV": 7.2, "5 eV": 5.6}, "colour_CIELAB": {"L*": 64, "a*": 1, "b*": 4, "C*": 4}, "sunlight_absorbed_by_an_opaque_piece_percent": 66, "daylight_through_a_10_nm_film_percent": 46, "width_of_hyperbolic_range_eV": 0.0, "absorption_of_a_small_sphere_in_water_um2_per_um3": {"400 to 700 nm": 12, "700 to 1350 nm": 2.2}, "mean_interband_ε2_from_800_to_2500_nm": 2.9}, "structure": {"cell": {"a": 13.109, "b": 4.319, "c": 8.435, "beta": 114.26}, "sites": [["Ag", "4i", 0.0557, 0, 0.3444], ["Ag", "4i", 0.2951, 0, 0.4282], ["Ag", "4i", 0.356, 0, 0.8289], ["Te", "2a", 0, 0, 0], ["S", "4i", 0.1495, 0, 0.6639]], "relaxed_in": "r²SCAN+rVV10", "starting_structure": "a calculated one from the Alexandria database"}, "ground_state": {"method": "r²SCAN+rVV10", "program": "dft", "energy_above_hull_meV_per_atom": 125, "magnetic_order": "none"}, "notes_on_the_results": {"notes": ["In this method it is a semimetal, whose few free carriers depend on how the Fermi level is smeared. Their plasma energy comes out about 0.1 eV (0.2 along b, 0.1 at 17° from c and 0.1 at 41° from a), which is too rough to count as a value, and the plasmon gets none either.", "Up to 8 eV, the mean ε₂ of the transitions between bands has local peaks of 1.1 at 0.6 eV, 9.5 at 1.7 eV and 9.7 at 3.3 eV. It first reaches 1 at 0.42 eV.", "At 633 nm, depending on the polarisation, the reflectance runs from 33 to 38%, a contrast of 6 points by the unrounded values.", "The absorption of a small sphere of it in water has no strong, clear peak between 0.5 and 5 eV, but rises to 51 μm² per μm³ by 5 eV. The sphere's plasmon needs ε₁ near −3.5 and a small ε₂.", "From 6.28 eV to 8 eV, the highest that is looked at, ε₁ is negative for one polarisation and positive for another, and that is the widest of several such stretches. But to count as hyperbolic it has to be larger in size than ε₂ in both, and no such range is 0.05 eV wide. Within that stretch it comes nearest at 6.52 eV, where ε is −1.1 + 5.0i along b and 1.6 + 5.0i at 23° from a.", "The remaining notes are on the crystal's structure and ground state.", "Another structure of this formula, one from Alexandria in space group C2/c, lies 94 meV per atom below the crystal."]}, "run_times": {"this_property": ["r²SCAN+rVV10 single point with independent-particle optics (9 atoms, 288 k-points, 132 bands, k·p interpolation between the k-points): 39 s on 16 vCPUs (AMD EPYC)."]}}